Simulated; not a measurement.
{"formula": "Co6O5F7", "space_group": "P1", "property": "Bader charges", "method": {"name": "r²SCAN+U (U = 2.3 eV on Co), with Bader's analysis of the density", "program": "our DFT code", "known_error": "In our tests on over 100 crystals, our DFT code's and VASP's mean charges of an element differed by 0.01 e in the median, and by about 0.3 e at most, in perchlorates, where our DFT code's match a calculation with all the electrons."}, "notes": ["Sites are numbered by element in the order of the structure's list, and are given only where an element's atoms differ by 0.05 e or more.", "A Bader charge is not an oxidation state: in a salt it's usually smaller, and in an alloy it also counts how the atoms share the space.", "Our own script averages the atoms' charges, and gives any maximum of the density on a bond between two like atoms of a non-metal or metalloid to those atoms.", "The remaining notes are on the crystal's structure and ground state.", "In our tests on five chlorides and bromides, the gap in r²SCAN with a U was up to 1.5 eV too narrow. We have tested no fluoride, whose gap may be several eV too narrow.", "r²SCAN+U can choose the wrong magnetic order, or give one to a crystal that really has none."], "caution": "The crystal's structure or ground state is in some doubt; see the notes after the results.", "values": {"mean_charges_e": {"Co": 1.72, "O": -1.02, "F": -0.74}, "charges_of_unlike_sites_e": {"Co1": 1.83, "Co2": 1.56, "Co3": 1.67, "Co4": 1.64, "Co5": 1.81, "Co6": 1.81}, "mean_basin_volumes_Å3": {"Co": 8.0, "O": 12.0, "F": 11.5}}, "structure": {"cell": {"a": 5.461, "b": 5.549, "c": 6.921, "alpha": 74.85, "beta": 73.85, "gamma": 71.9}, "sites": [["Co", "1a", 0, 0, 0], ["Co", "1a", 0.0194, -0.0139, 0.5099], ["Co", "1a", 0.3452, 0.3079, 0.6684], ["Co", "1a", 0.3737, 0.3004, 0.1727], ["Co", "1a", 0.6938, 0.6782, 0.3418], ["Co", "1a", 0.6977, 0.5971, 0.8181], ["O", "1a", 0.2639, 0.2135, 0.4644], ["O", "1a", 0.4526, 0.3922, 0.8747], ["O", "1a", 0.6628, 0.0164, 0.1656], ["O", "1a", 0.7939, 0.7439, 0.5377], ["O", "1a", 0.9989, 0.325, 0.8286], ["F", "1a", 0.0698, 0.607, 0.1677], ["F", "1a", 0.1309, 0.0667, 0.1991], ["F", "1a", 0.3279, 0.6797, 0.4973], ["F", "1a", 0.3933, 0.9169, 0.8424], ["F", "1a", 0.6088, 0.5471, 0.1368], ["F", "1a", 0.7053, 0.2911, 0.5046], ["F", "1a", 0.9262, 0.8489, 0.8141]], "relaxed_in": "r²SCAN+U (U = 2.3 eV on Co)", "starting_structure": "a calculated one from the Materials Project"}, "ground_state": {"method": "r²SCAN+U", "program": "our DFT code", "energy_above_hull_meV_per_atom": 134, "magnetic_order": "ferrimagnetic", "kind_of_order_is_decided_in_this_method": false}, "notes_on_the_results": {"notes": ["The remaining notes are on the crystal's structure and ground state.", "Another structure of this formula, one from the Materials Project in space group P1 too but with its atoms arranged differently, lies 19 meV per atom below the crystal."]}, "run_times": {"this_property": ["Our DFT code, r²SCAN+U single point with Bader charges (18 atoms, 224 k-points, spin-polarised): 2.3 min on 16 vCPUs (AMD EPYC)."]}}